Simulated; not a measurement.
{"formula": "LiMoO2(PO4)", "space_group": "P2_1/c", "property": "orbital make-up of the electronic states", "method": {"name": "r²SCAN, with Löwdin's projections of the states", "program": "our DFT code", "known_error": "In our tests on 61 crystals, our DFT code and VASP agreed within 0.05 eV on a centre and 1 point on a share nine times in ten, but another choice of orbitals often changes a share by 10 to 60% of itself, and typically moves a centre by 0.1 eV, or by 0.3 for an early metal's d and 0.7 for a metal's p."}, "notes": ["Our DFT code projects the states on free atoms' orbitals, made orthogonal by Löwdin's method, and our own script averages over energy, so counts and shares are approximate.", "A shell's centre is the mean energy of the middle 80% of its filled states, over all its element's atoms, and its marks are the means around their 10% and 90% points. Its count includes its share of the bonds, so a formally empty shell has one too.", "What a shell has below the lowest energy that is counted, as in the 2s bands of N, O and F, is left out, so its count can be short.", "Energies are from the valence-band top, and states are counted down to −12 eV. A shell may have gaps between its marks, so its centre is a mean and needn't be a level. Weight in a distant band can pull a mark far out, and the centre too.", "The shares of the highest filled and the lowest empty state are means over any states that are degenerate with them. Those within 0.3 eV can differ, since a flatter band nearby can outweigh that state.", "The rest of the states lies in shells that aren't named, such as most elements' outer s, or in no orbital, as between the atoms. Most metals' empty p shells aren't projected on, so their neighbours' counts and shares take in part of that weight.", "The remaining notes are on the crystal's structure and ground state.", "In a wide-gap oxide of Ti, V, Nb, Ta, Mo or W, the gap in r²SCAN is typically 0 to 15% below the measured edge of absorption, by our tests."], "values": {"filled_shells": {"Mo 4d": {"electrons_per_atom": 3.4, "centre_eV": -4.11, "lower_mark_eV": -6.4, "upper_mark_eV": -2.2}, "P 3p": {"electrons_per_atom": 1.0, "centre_eV": -5.12, "lower_mark_eV": -6.4, "upper_mark_eV": -2.3}, "O 2p": {"electrons_per_atom": 4.9, "centre_eV": -2.61, "lower_mark_eV": -6.0, "upper_mark_eV": -0.6}}, "shares_within_0.3_eV_of_the_valence_band_top_percent": {"O 2p": 98, "the rest": 1}, "shares_within_0.3_eV_of_the_conduction_band_bottom_percent": {"Mo 4d": 61, "O 2p": 31, "P 3p": 1, "the rest": 6}, "shares_of_the_highest_filled_state_percent": {"O 2p": 99, "the rest": 1}, "shares_of_the_lowest_empty_state_percent": {"Mo 4d": 61, "O 2p": 30, "P 3p": 1, "the rest": 8}}, "structure": {"cell": {"a": 6.343, "b": 7.617, "c": 9.323, "beta": 94.7}, "sites": [["Li", "4e", 0.0489, 0.1747, 0.4591], ["Mo", "4e", 0.2379, 0.0339, 0.8037], ["P", "4e", 0.253, 0.047, 0.1645], ["O", "4e", 0.0717, 0.5882, 0.6569], ["O", "4e", 0.159, 0.0048, 0.6231], ["O", "4e", 0.2256, 0.1801, 0.2837], ["O", "4e", 0.2279, 0.6695, 0.3738], ["O", "4e", 0.2648, 0.1404, 0.0202], ["O", "4e", 0.4602, 0.5595, 0.7007]], "relaxed_in": "r²SCAN", "starting_structure": "a measured one from the Crystallography Open Database"}, "ground_state": {"method": "r²SCAN", "program": "our DFT code", "energy_above_hull_meV_per_atom": 0, "magnetic_order": "none"}, "run_times": {"this_property": ["Our DFT code, r²SCAN single point with density of states (36 atoms, 48 k-points, 432-point k-mesh for the density of states): 67 s on 16 vCPUs (AMD EPYC)."]}}